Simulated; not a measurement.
{"formula": "TaFeNi", "space_group": "Imma", "property": "altermagnetism and spin splitting", "method": {"name": "r²SCAN", "program": "dft", "known_error": "Its classing of a given order agreed with a second analysis for all 137 antiferromagnets in our tests, so it is as sure as the calculated order and structure."}, "notes": ["The values leave out spin–orbit coupling.", "The remaining notes are on the crystal's structure and ground state.", "r²SCAN puts the magnetic metals Cr, Fe and Co too low in energy beside many of their compounds, so one that has been made can seem unstable, most of all where that element is among its competing phases.", "r²SCAN can give a metal moments that are too large, or that the real one lacks, and can choose the wrong order."], "caution": "The crystal's structure or ground state is in some doubt; see the notes after the results.", "values": {"is_altermagnet": false, "largest_spin_moment_within_a_sphere_μB": 2.4, "best_other_order_less_best_altermagnet_meV_per_magnetic_atom": -229}, "structure": {"cell": {"a": 4.748, "b": 4.799, "c": 6.853}, "sites": [["Ta", "4e", 0, 0.25, 0.6235], ["Fe", "4c", 0.25, 0.25, 0.25], ["Ni", "4a", 0, 0, 0]], "relaxed_in": "r²SCAN", "starting_structure": "a calculated one from the Alexandria database"}, "ground_state": {"method": "r²SCAN", "program": "dft", "energy_above_hull_meV_per_atom": 81, "magnetic_order": "antiferromagnetic"}, "notes_on_the_results": {"notes": ["In the calculated order, spins are parallel out to 2.37 Å, and opposed in half of the Fe–Fe pairs at 4.18 Å and in none at 4.75 Å. The real crystal's pattern can be another.", "It isn't an altermagnet, since a translation takes one spin's atoms to the other's, which makes the two spins' bands the same at every k-point. Of the orders that were searched, the best altermagnet lies 229 meV per Fe higher. That compares the best order of each sort on the structure and k-points of the search's rougher runs, and so leaves out what each gains by relaxing.", "The remaining notes are on the crystal's structure and ground state.", "In its magnetic order, a distortion strains the crystal by up to 0.3%, which is averaged out in the structure that is given."]}}